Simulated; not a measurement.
{"series": "Ions by the loss of EtCp from Ni(EtCp)X, in the gas", "what_changes": "the ligand X", "about": "These values are gathered from the members' own records, and the series may have further members that aren't given here. A pair of members is compared in the methods that have both. The methods disagree on it if two put it in opposite orders, each by more than any stated margin, and it's otherwise too close to tell if one is within that margin. Signs are counted likewise. A percentage is null where the mean size is within the margin. Agreement between methods doesn't show that they're right.", "quantities": [{"quantity": "the threshold at 0 K of dissociative attachment, with the electron on what is lost, in eV", "methods_and_checks": ["A threshold is the least energy that an electron has to bring for the parts at rest, with no barrier or resonance calculated, and a negative one means that the step gives out energy. Single points in PySCF, in a triple-zeta basis with diffuse functions (quadruple zeta for CCSD(T)), on ωB97X-D3(BJ) structures, with a shared spin–orbit shift and, unless the value is vertical, zero-point energy. A member may never have been made. Each ion has the lowest form that any start reached. Other isomers weren't searched for, and may lie lower. Thresholds of attachment aren't checked against measurements."], "members": [{"member": "e⁻ + Ni(EtCp)2 → Ni(EtCp) + EtCp⁻ (X = EtCp, ethylcyclopentadienyl)", "ωB97M-V": 1.79, "PBE0-D3(BJ)": 1.91, "r²SCAN-D4": 2.24, "B2GP-PLYP-D3(BJ)": 1.36}, {"member": "e⁻ + Ni(EtCp)H → NiH + EtCp⁻ (X = H)", "note": "ωB97M-V is 0.42 eV from CCSD(T) for this value, so the main value is unsure. In the reference determinant of B2GP-PLYP-D3(BJ), NiH is a mixture of spins (⟨S²⟩ is 1.41, against 0.75 for a pure doublet), which makes B2GP-PLYP-D3(BJ) less sure.", "ωB97M-V": 1.0, "PBE0-D3(BJ)": 1.15, "r²SCAN-D4": 1.47, "B2GP-PLYP-D3(BJ)": 1.36, "CCSD(T)": 1.42}, {"member": "e⁻ + Ni(EtCp)F → NiF + EtCp⁻ (X = F)", "note": "In r²SCAN-D4, NiF slid away from the electronic state that it started in.", "ωB97M-V": 1.84, "PBE0-D3(BJ)": 2.04, "r²SCAN-D4": 2.28, "B2GP-PLYP-D3(BJ)": 1.41}, {"member": "e⁻ + Ni(EtCp)(OH) → Ni(OH) + EtCp⁻ (X = OH, hydroxo)", "note": "In the reference determinant of B2GP-PLYP-D3(BJ), Ni(OH) is a mixture of spins (⟨S²⟩ is 1.60, against 0.75 for a pure doublet), which makes B2GP-PLYP-D3(BJ) less sure. In B2GP-PLYP-D3(BJ), Ni(OH) slid away from the electronic state that it started in.", "ωB97M-V": 1.73, "PBE0-D3(BJ)": 1.82, "r²SCAN-D4": 2.06, "B2GP-PLYP-D3(BJ)": 2.07}], "agreement": {"margin": 0.05, "all methods": {"on_each_member's_sign": {"agree": 4, "disagree": 0}, "on_each_pair's_order": {"agree": 1, "disagree": 2, "too_close_to_tell": 3}}, "PBE0-D3(BJ) against ωB97M-V": {"on_each_member's_sign": {"agree": 4, "disagree": 0}, "on_each_pair's_order": {"agree": 5, "disagree": 0, "too_close_to_tell": 1}, "mean_difference": 0.14, "mean_absolute_difference_as_percent_of_the_mean_size": 8.8, "mean_absolute_difference_in_changes_between_members_as_percent_of_their_mean_size": 14.0}, "r²SCAN-D4 against ωB97M-V": {"on_each_member's_sign": {"agree": 4, "disagree": 0}, "on_each_pair's_order": {"agree": 5, "disagree": 0, "too_close_to_tell": 1}, "mean_difference": 0.422, "mean_absolute_difference_as_percent_of_the_mean_size": 26.6, "mean_absolute_difference_in_changes_between_members_as_percent_of_their_mean_size": 16.7}, "B2GP-PLYP-D3(BJ) against ωB97M-V": {"on_each_member's_sign": {"agree": 4, "disagree": 0}, "on_each_pair's_order": {"agree": 1, "disagree": 2, "too_close_to_tell": 3}, "mean_difference": -0.04, "mean_absolute_difference_as_percent_of_the_mean_size": 24.5, "mean_absolute_difference_in_changes_between_members_as_percent_of_their_mean_size": 121.7}}}, {"quantity": "the threshold at 0 K of dissociative ionisation, in eV", "methods_and_checks": ["A threshold is the least energy that an electron has to bring for the parts at rest, with no barrier or resonance calculated, and a negative one means that the step gives out energy. Single points in PySCF, in a triple-zeta basis with diffuse functions (quadruple zeta for CCSD(T)), on ωB97X-D3(BJ) structures, with a shared spin–orbit shift and, unless the value is vertical, zero-point energy. A member may never have been made. Each ion has the lowest form that any start reached. Other isomers weren't searched for, and may lie lower. The check that follows covers only the members that are marked as within it. On 16 measured thresholds of dissociative ionisation (of halomethanes, three hydrides and three carbonyls), ωB97M-V is off by a mean of 0.25 eV (2.1%), which passes the limit of 3% that was set beforehand, as do its trends."], "members": [{"member": "e⁻ + Ni(EtCp)2 → Ni(EtCp)⁺ + EtCp + 2 e⁻ (X = EtCp, ethylcyclopentadienyl)", "note": "The methods disagree on the spin of Ni(EtCp)⁺: the singlet is lower in B2GP-PLYP-D3(BJ), by up to 0.13 eV. The relaxed Ni(EtCp)⁺ is taken as the triplet in every method. ", "ωB97M-V": 10.13, "PBE0-D3(BJ)": 10.03, "r²SCAN-D4": 10.14, "B2GP-PLYP-D3(BJ)": 10.27}, {"member": "e⁻ + Ni(EtCp)H → NiH⁺ + EtCp + 2 e⁻ (X = H)", "note": "ωB97M-V is 0.48 eV from CCSD(T) for this value, so the main value is unsure.", "ωB97M-V": 11.25, "PBE0-D3(BJ)": 11.26, "r²SCAN-D4": 11.58, "B2GP-PLYP-D3(BJ)": 11.23, "CCSD(T)": 11.74}, {"member": "e⁻ + Ni(EtCp)F → NiF⁺ + EtCp + 2 e⁻ (X = F)", "ωB97M-V": 12.73, "PBE0-D3(BJ)": 12.75, "r²SCAN-D4": 13.01, "B2GP-PLYP-D3(BJ)": 12.74}, {"member": "e⁻ + Ni(EtCp)(OH) → Ni(OH)⁺ + EtCp + 2 e⁻ (X = OH, hydroxo)", "ωB97M-V": 11.75, "PBE0-D3(BJ)": 11.74, "r²SCAN-D4": 11.94, "B2GP-PLYP-D3(BJ)": 11.86}], "agreement": {"margin": 0.05, "all methods": {"on_each_member's_sign": {"agree": 4, "disagree": 0}, "on_each_pair's_order": {"agree": 6, "disagree": 0}}, "PBE0-D3(BJ) against ωB97M-V": {"on_each_member's_sign": {"agree": 4, "disagree": 0}, "on_each_pair's_order": {"agree": 6, "disagree": 0}, "mean_difference": -0.02, "mean_absolute_difference_as_percent_of_the_mean_size": 0.3, "mean_absolute_difference_in_changes_between_members_as_percent_of_their_mean_size": 4.6}, "r²SCAN-D4 against ωB97M-V": {"on_each_member's_sign": {"agree": 4, "disagree": 0}, "on_each_pair's_order": {"agree": 6, "disagree": 0}, "mean_difference": 0.202, "mean_absolute_difference_as_percent_of_the_mean_size": 1.8, "mean_absolute_difference_in_changes_between_members_as_percent_of_their_mean_size": 12.7}, "B2GP-PLYP-D3(BJ) against ωB97M-V": {"on_each_member's_sign": {"agree": 4, "disagree": 0}, "on_each_pair's_order": {"agree": 6, "disagree": 0}, "mean_difference": 0.06, "mean_absolute_difference_as_percent_of_the_mean_size": 0.6, "mean_absolute_difference_in_changes_between_members_as_percent_of_their_mean_size": 7.0}}}, {"quantity": "the threshold at 0 K of dissociative attachment, with the electron on what remains, in eV", "methods_and_checks": ["A threshold is the least energy that an electron has to bring for the parts at rest, with no barrier or resonance calculated, and a negative one means that the step gives out energy. Single points in PySCF, in a triple-zeta basis with diffuse functions (quadruple zeta for CCSD(T)), on ωB97X-D3(BJ) structures, with a shared spin–orbit shift and, unless the value is vertical, zero-point energy. A member may never have been made. Each ion has the lowest form that any start reached. Other isomers weren't searched for, and may lie lower. Thresholds of attachment aren't checked against measurements."], "members": [{"member": "e⁻ + Ni(EtCp)2 → Ni(EtCp)⁻ + EtCp (X = EtCp, ethylcyclopentadienyl)", "note": "The singlet of Ni(EtCp)⁻ lies too close to its triplet to be sure of its spin.", "ωB97M-V": 2.87, "PBE0-D3(BJ)": 2.79, "r²SCAN-D4": 2.94, "B2GP-PLYP-D3(BJ)": 2.4}, {"member": "e⁻ + Ni(EtCp)H → NiH⁻ + EtCp (X = H)", "note": "The methods disagree on the spin of NiH⁻: the singlet is lower in B2GP-PLYP-D3(BJ), by up to 0.58 eV. The relaxed NiH⁻ is taken as the triplet in every method. ωB97M-V is 0.39 eV from CCSD(T) for this value, so the main value is unsure.", "ωB97M-V": 2.32, "PBE0-D3(BJ)": 2.29, "r²SCAN-D4": 2.43, "B2GP-PLYP-D3(BJ)": 2.71, "CCSD(T)": 2.72}, {"member": "e⁻ + Ni(EtCp)F → NiF⁻ + EtCp (X = F)", "note": "The methods disagree on the spin of NiF⁻: the singlet is lower in B2GP-PLYP-D3(BJ), by up to 0.20 eV. The relaxed NiF⁻ is taken as the triplet in every method. In ωB97M-V, NiF⁻ slid away from the electronic state that it started in.", "ωB97M-V": 2.08, "PBE0-D3(BJ)": 2.13, "r²SCAN-D4": 2.22, "B2GP-PLYP-D3(BJ)": 2.17}, {"member": "e⁻ + Ni(EtCp)(OH) → Ni(OH)⁻ + EtCp (X = OH, hydroxo)", "note": "The methods disagree on the spin of Ni(OH)⁻: the singlet is lower in B2GP-PLYP-D3(BJ), by up to 0.42 eV. The relaxed Ni(OH)⁻ is taken as the triplet in every method.", "ωB97M-V": 2.42, "PBE0-D3(BJ)": 2.35, "r²SCAN-D4": 2.46, "B2GP-PLYP-D3(BJ)": 2.62}], "agreement": {"margin": 0.05, "all methods": {"on_each_member's_sign": {"agree": 4, "disagree": 0}, "on_each_pair's_order": {"agree": 3, "disagree": 3}}, "PBE0-D3(BJ) against ωB97M-V": {"on_each_member's_sign": {"agree": 4, "disagree": 0}, "on_each_pair's_order": {"agree": 6, "disagree": 0}, "mean_difference": -0.0325, "mean_absolute_difference_as_percent_of_the_mean_size": 2.4, "mean_absolute_difference_in_changes_between_members_as_percent_of_their_mean_size": 17.4}, "r²SCAN-D4 against ωB97M-V": {"on_each_member's_sign": {"agree": 4, "disagree": 0}, "on_each_pair's_order": {"agree": 5, "disagree": 0, "too_close_to_tell": 1}, "mean_difference": 0.09, "mean_absolute_difference_as_percent_of_the_mean_size": 3.7, "mean_absolute_difference_in_changes_between_members_as_percent_of_their_mean_size": 13.8}, "B2GP-PLYP-D3(BJ) against ωB97M-V": {"on_each_member's_sign": {"agree": 4, "disagree": 0}, "on_each_pair's_order": {"agree": 3, "disagree": 3}, "mean_difference": 0.0525, "mean_absolute_difference_as_percent_of_the_mean_size": 11.9, "mean_absolute_difference_in_changes_between_members_as_percent_of_their_mean_size": 108.9}}}]}